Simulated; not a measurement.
{"step": "Ti(CH3CH(CH2)CH3)(CH3)Cl2* + H* → Ti(CH3)Cl2* + CH3CH(CH3)CH3*", "abbreviations": {"CH3CH(CH2)CH3": "isobutyl, C4H9"}, "face": "Al₃Ti(110)", "about": "Part of a network of reactions for the thermal atomic layer deposition of Al3Ti on itself. The slab was cut from the crystal at rev-vdW-DF2's lattice (a = 3.833, c = 8.610 Å), and is 8.1 Å thick, with its lowest 57% of atoms held and Al outermost. In rev-vdW-DF2 it had the lowest surface energy of 23 endings of 9 low-index faces that aren't polar, each in its smallest cell, at chemical potentials midway between those of the film's equilibria with its two neighbouring solids. In rev-vdW-DF2's tests of this slab with Cl, CO and an adatom, a finer k-mesh than the energies' moved an energy of adsorption by up to 0.03 eV (1.9%), a wider cell (where the site was the same) by 0.007 eV (0.5%), and more held layers by 0.07 eV (4.5%), where the percentages are of those energies' mean size.", "method": "Plane-wave PAW DFT in our DFT code. rev-vdW-DF2 made the structures and vibrations, from starts that learned potentials proposed, and r²SCAN+rVV10, optB88-vdW and RPBE are single points on those structures. optB88-vdW is close kin to rev-vdW-DF2, so their agreement shows little, and RPBE has no dispersion, so it binds large fragments too weakly. A star marks what is adsorbed. Each fragment is alone in its cell on a clean face, where a film that grows is crowded and rough. Energies are electronic, with no zero-point energy unless they say so. The slab is Al66Ti18, with its lowest 48 atoms held, in a cell of 1.40 nm² by 27.5 Å, with a dipole correction. Its k-mesh is 2×2 shifted for structures and 3×3 shifted for energies, which are extrapolated from a Gaussian smearing of 0.2 eV. Each energy had a search for lower electronic states. rev-vdW-DF2's also tested for a magnet, and the other methods have spin only where it found one. Wavenumbers are with the slab held still, so by the reduced mass the stretch of a bond to one of its atoms is too low, by up to about half where that atom is much the lighter. Reactants and products are each at their lowest found, and apart, from runs that aren't among those timed here. Atoms count as bonded within 1.22 times the sum of their covalent radii plus 0.1 Å, and hollows of different stacking aren't told apart.", "search": "The learned potential PET-MAD began 18 scans and 40 guesses with the bonds half made, and refined the lowest, which it also tried at 24 other places. Another learned potential climbed from 32 copies of the lowest tops. DFT tried 4 of the lowest paths, and a lower one may exist. Moves between sites and conformers are taken to be faster than the step. One calculator jumped between all these structures, which is the likely cause of any warning on its trajectory's energy.", "known_errors": ["Against 15 barriers of small molecules on Ru, Rh, Ir and NiAl, derived from measurements (three are those of functionals that match molecular beams, one of them RPBE), the mean absolute error was 0.41 eV (46% of the mean size) in rev-vdW-DF2, 0.50 (55%) in r²SCAN+rVV10, 0.35 (39%) in optB88-vdW and 0.16 (18%) in RPBE. On average rev-vdW-DF2 put the 7 from the gas 0.56 eV (77%) too low, the 5 splittings on the surface 0.29 eV (31%) too low and the 3 recombinations 0.28 eV (22%) too high. In rev-vdW-DF2, 29 differences between them of over 0.2 eV (0.87 on average) were 58% off, and 86% had the right sign. So rev-vdW-DF2 missed our pass mark (0.2 eV and 25%, with differences under 50% off and 85% right in sign). RPBE met it. Trends between faces are barely tested. No measured case had a halogen, a precursor or a large ligand, or was on Mo or a silicide.", "In all 26 whole reactions that were checked against tabulated enthalpies (of metal halides, carbonyls and RuO₄), all four methods put the way from the gaseous precursor to the film too far uphill, by a mean 1.6 to 1.9 eV a molecule (47% to 57% of the mean size). Their spread doesn't show this error, and how it's shared among the steps is unknown.", "A random 162 steps were searched again on PET-MAD alone, about three times as hard and from another seed. In rev-vdW-DF2 its top was over 0.1 eV lower (about 14% of a typical barrier) in 24, and that much higher in 11. Only 10 of the lower ones were converged saddles that lead to the products, and those were at most 0.5 eV lower.", "As a test of the program alone, VASP made r²SCAN+rVV10 single points on the same structures for 1099 steps of smaller fragments without spin. Its barriers differed from our DFT code's by a mean 0.004 eV (0.6% of their mean size), and by at most 0.03."], "outcome": "The top is a saddle that was converged on DFT's forces, with a negative curvature along its mode. DFT relaxations from its two sides gave the structures before and after it. Those could stop at 0.05 eV/Å, so either may be a shelf and no true minimum.", "top_above_the_reactants_eV": {"rev-vdW-DF2": 0.86, "r²SCAN+rVV10": 0.87, "optB88-vdW": 0.84, "RPBE": 0.59, "range": "0.28 eV, 35% of their mean size (0.03 eV without RPBE)"}, "reaction_energy_eV": {"rev-vdW-DF2": -0.34, "r²SCAN+rVV10": -0.45, "optB88-vdW": -0.36, "RPBE": -0.92, "range": "0.58 eV, 112% of their mean size (0.11 eV without RPBE)", "signs": "agree"}, "rates": {"about": "By transition-state theory, at kT/h over the highest in free energy of the top and the two sides, with no tunnelling, diffusion or count of equivalent paths. Where two fragments meet, a constant is per site, and is to be multiplied by both coverages. The adsorbate's atoms vibrate harmonically on a rigid slab, with imaginary modes and those under 50 cm⁻¹ raised to that, which understates the entropy of what is loosely bound.", "°C": [200, 300, 400], "forward": {"rev-vdW-DF2_zero_point_change_to_the_top_eV": -0.01, "rev-vdW-DF2_prefactor_over_the_top_at_300_°C_per_s": "1.5e+13", "log10_rate_constant_per_s": {"rev-vdW-DF2": [4.1, 5.8, 6.9], "r²SCAN+rVV10": [4.0, 5.7, 6.8], "optB88-vdW": [4.3, 5.9, 7.0], "RPBE": [6.9, 8.1, 8.9], "range": [2.9, 2.4, 2.1], "range_without_RPBE": [0.3, 0.2, 0.2]}}, "backward": {"rev-vdW-DF2_zero_point_change_to_the_top_eV": -0.13, "rev-vdW-DF2_prefactor_over_the_top_at_300_°C_per_s": "1.1e+11", "log10_rate_constant_per_s": {"rev-vdW-DF2": [-0.2, 1.7, 3.1], "r²SCAN+rVV10": [-1.6, 0.6, 2.2], "optB88-vdW": [-0.3, 1.7, 3.1], "RPBE": [-3.6, -1.1, 0.7], "range": [3.4, 2.8, 2.4], "range_without_RPBE": [1.4, 1.1, 0.9]}}}, "in_rev-vdW-DF2": {"apart": {"Ti(CH3CH(CH2)CH3)(CH3)Cl2*": "Ti to 4 Al and 1 Ti; C to 1 Al (×2); Cl to 1 Al (×2)", "H*": "H to 2 Al and 1 Ti", "Ti(CH3)Cl2*": "Ti to 4 Al and 1 Ti; C to 1 Al; Cl to 1 Al (×2)", "CH3CH(CH3)CH3*": "no bond to the slab"}, "along_the_path": {"before": {"eV_against_the_top_on_the_structures_mesh": -0.08, "parting_Ti1–C2_Å": 2.21, "forming_C2–H21_Å": 2.06, "bonded": "Ti to 4 Al and 1 Ti; C to 1 Al; Cl to 1 Al (×2); H to 1 Al"}, "top": {"eV_against_the_top_on_the_structures_mesh": 0.0, "parting_Ti1–C2_Å": 2.33, "forming_C2–H21_Å": 1.63, "bonded": "Ti to 4 Al and 1 Ti; C to 1 Al; Cl to 1 Al (×2); H to 1 Al"}, "after": {"eV_against_the_top_on_the_structures_mesh": -1.19, "parting_Ti1–C2_Å": 5.46, "forming_C2–H21_Å": 1.1, "bonded": "Ti to 4 Al and 1 Ti; C to 1 Al; Cl to 1 Al (×2)"}}, "at_the_top": {"bonds_to_the_slab_Å": {"Ti1–Al(s)": [2.73, 2.81, 3.06, 3.21], "Ti1–Ti(s)": [2.92], "C15–Al(s)": [2.1], "Cl19–Al(s)": [2.37], "Cl20–Al(s)": [2.29], "H21–Al(s)": [1.81]}, "own_bonds_Å": {"Ti1–C2": 2.33, "C2–C5": 1.53, "C5–C7": 1.53, "C5–C11": 1.53, "Ti1–C15": 2.41, "Ti1–Cl19": 2.52, "Ti1–Cl20": 2.58, "Ti1–H21": 1.78}, "bader_charge_e": -1.72, "bader_charges_e": {"Ti1": 1.31, "C2": -0.27, "C5": 0.08, "C7": 0.02, "C11": 0.02, "C15": -0.72, "Cl19": -0.78, "Cl20": -0.8}, "work_function_eV": {"clean": 4.3, "with_it": 4.31}, "d_band_centre_of_the_bonded_atoms_when_clean_eV": 1.23, "largest_move_of_a_slab_atom_Å": 0.21, "wavenumbers_cm-1": "559i 28 48 60 73 83 118 137 150 165 176 190 208 218 238 242 262 270 278 289 315 395 399 430 482 582 603 644 798 853 900 923 941 976 1029 1125 1150 1183 1215 1285 1307 1345 1349 1358 1373 1395 1432 1437 1449 1453 1593 2811 2842 2865 2923 2930 2945 2987 2992 2994 2999 3003 3010", "structure_Å": "Ti1 0.00 0.00 1.60; C2 -1.54 -0.79 3.15; H3 -0.95 -0.38 4.00; H4 -2.34 -0.07 2.92; C5 -2.16 -2.14 3.52; H6 -2.77 -2.46 2.64; C7 -1.13 -3.23 3.78; H8 -0.53 -3.45 2.89; H9 -1.63 -4.17 4.08; H10 -0.45 -2.94 4.59; C11 -3.12 -1.98 4.70; H12 -2.57 -1.67 5.61; H13 -3.89 -1.22 4.50; H14 -3.63 -2.93 4.92; C15 1.63 -1.64 2.27; H16 0.95 -1.28 3.07; H17 2.63 -1.26 2.54; H18 1.62 -2.73 2.41; Cl19 1.92 1.46 2.32; Cl20 -1.22 2.15 2.34; H21 -1.01 -1.45 1.76; Ti(s) 0.27 0.26 -1.29; Al(s) 1.68 2.31 0.12; Al(s) -1.10 -1.93 0.01; Al(s) -1.09 2.42 0.08; Al(s) 1.64 -1.79 0.18"}}, "doubts": ["Some of these results are doubtful; see the notes after them."], "notes_on_the_results": {"doubts": ["Ti(CH3)Cl2* has a moment in r²SCAN+rVV10 that differs from rev-vdW-DF2's by over 2 μB, so that energy may include the slab's own magnetism."]}, "run_times": ["a search for a fragment's poses with the learned potential PET-MAD (104 atoms): 1,602 s on 16 vCPUs (Intel Xeon).", "a search for a step's saddles with the learned potential PET-MAD (105 atoms): 2,766 s on 16 vCPUs (Intel Xeon).", "rev-vdW-DF2 search for a saddle and its ends in our DFT code, with the learned potential PET-MAD choosing the steps, 2 runs (105 atoms): 580 to 1,512 s each on 16 vCPUs (AMD EPYC, Intel Xeon).", "rev-vdW-DF2 relaxation of a slab in our DFT code (84 atoms): 22 s on 16 vCPUs (AMD EPYC).", "rev-vdW-DF2 single point on a slab in our DFT code, with a search for lower electronic states, 3 runs (84 to 105 atoms): 15 to 621 s each on 16 vCPUs (AMD EPYC, Intel Xeon).", "r²SCAN+rVV10 single point on a slab in our DFT code, with a search for lower electronic states, 2 runs (84 to 105 atoms): 85 to 146 s each on 16 vCPUs (AMD EPYC).", "optB88-vdW single point on a slab in our DFT code, with a search for lower electronic states, 2 runs (84 to 105 atoms): 29 to 75 s each on 16 vCPUs (AMD EPYC, Intel Xeon).", "RPBE single point on a slab in our DFT code, with a search for lower electronic states, 2 runs (84 to 105 atoms): 21 to 39 s each on 16 vCPUs (AMD EPYC).", "searches for saddles and their ends with a learned potential, and not DFT (105 atoms): 31 s on one shared H100.", "rev-vdW-DF2 force constants of an adsorbate by finite differences in our DFT code, 4 runs (105 atoms): 385 to 907 s each on 16 vCPUs (AMD EPYC, Intel Xeon)."]}